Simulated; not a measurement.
{"formula": "FrPbSb", "space_group": "C2/m", "property": "electric field gradients and quadrupole couplings", "method": {"name": "r²SCAN+rVV10", "program": "dft", "known_error": "In our tests on 74 crystals, 83 quadrupole couplings of various elements lay typically 10% from the measured ones, and within 25% four times in five, though small ones can be far off."}, "notes": ["The gradients are for atoms at rest. Vzz is the tensor's principal value of largest size. A coupling is the size of eQVzz/h, for the isotope's tabulated quadrupole moment Q (Stone, IAEA, INDC(NDS)-0833, 2021).", "Spin–orbit coupling is left out, which can move the gradients at and beside Pb and Sb. In our tests it moved some heavy elements' by next to nothing, and Bi's in Bi₂Se₃ by over half.", "We haven't compared a gradient at Fr and Pb with measurement, so the known error doesn't cover it.", "The remaining notes are on the crystal's structure and ground state.", "Nearly all the compounds of Fr from which the hull is built are copies of like elements' compounds, so a missing competing phase is likelier than usual."], "caution": "Some of these results are doubtful; see the notes after them.", "values": {"sites": {"Fr": {"Vzz_1e21_V_per_m2": -9.05, "asymmetry": 0.52}, "Pb": {"Vzz_1e21_V_per_m2": 14.0, "asymmetry": 0.68}, "Sb": {"Vzz_1e21_V_per_m2": -14.3, "asymmetry": 0.12, "Vzz_axis": "along a", "isotope": "121Sb", "quadrupole_coupling_size_MHz": 188, "highest_NQR_line_MHz": 56.3}}}, "structure": {"cell": {"a": 14.419, "b": 4.591, "c": 9.062, "beta": 120.89}, "sites": [["Fr", "4i", 0.0575, 0, 0.3256], ["Pb", "4i", 0.3343, 0, 0.9385], ["Sb", "4i", 0.3133, 0, 0.2606]], "relaxed_in": "r²SCAN+rVV10", "starting_structure": "a guess, made by putting other elements into another crystal's structure, with its cell estimated from like compounds, by learned potentials and a fit to DFT's volumes"}, "ground_state": {"method": "r²SCAN+rVV10", "program": "dft", "energy_above_hull_meV_per_atom": 0, "magnetic_order": "none"}, "notes_on_the_results": {"notes": ["By Löwdin's projections, Sb's p orbital along the axis of Vzz holds 1.39 electrons, and the two across it 1.21 each on average. These counts move charge from anions to cations, so they compare only between sites with like neighbours, and to about 0.03 electron. In our tests an imbalance of under 0.2 electron followed the gradient poorly.", "At Fr and Pb, a coarser mesh of k-points may change the gradient by up to a quarter, or by 0.04 × 10²¹ V/m² where it is small."]}, "run_times": {"this_property": ["r²SCAN+rVV10 single point with electric field gradients, 2 runs (6 atoms): 28 s (756 k-points) and 76 s (1,620 k-points) on 16 vCPUs (Intel Xeon).", "r²SCAN+rVV10 single point (6 atoms, 384 k-points): 27 s on 16 vCPUs (Intel Xeon).", "Together these used 35 vCPU-minutes."]}}